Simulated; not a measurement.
{"formula": "VSbSe4", "space_group": "C2/m", "property": "magnetic ordering temperature, exchange couplings and magnons", "method": {"name": "r²SCAN linear response, with a classical Monte Carlo", "program": "The DFT code and UppASD 6.0.2"}, "notes": ["The spins are turned slightly, with all the electrons free to relax, and the energy is mapped on E = −Σ J e·e over pairs of unit vectors, so a positive J favours parallel spins.", "The Curie–Weiss temperature is much rougher than an ordering temperature, and can have the wrong sign where couplings compete.", "A coupling's neighbours are the number of such pairs that an atom of its first site has, on average.", "With the same couplings, quantum spins S would have mean-field and Curie–Weiss temperatures (S + 1)/S times as large as these classical ones.", "An element's sites are numbered as they come in the structure.", "The values leave out spin–orbit coupling.", "The remaining notes are on the crystal's structure and ground state.", "The ground state's two gaps alone don't show whether spin–orbit coupling has inverted the bands.", "r²SCAN+rVV10 can choose the wrong magnetic order, or give one to a crystal that really has none."], "caution": "Some of these results are doubtful; see the notes after them.", "values": {"neel_temperature_K": 126, "mean_field_temperature_K": 242, "curie_weiss_temperature_K": -164, "model_keeps_the_order": true, "magnon_bandwidth_meV": 88, "fastest_magnon_speed_km_per_s": 63, "mean_spins_with_what_they_induce_μB": {"V": 1.55}, "chief_couplings": [{"pair": "V–V", "distance_Å": 3.65, "neighbours": 2, "spins": "opposed", "J_meV": -5.7}, {"pair": "V–V", "distance_Å": 6.44, "neighbours": 4, "spins": "half opposed", "J_meV": -0.19}, {"pair": "V–V", "distance_Å": 6.56, "neighbours": 2, "spins": "opposed", "J_meV": -19.7}, {"pair": "V–V", "distance_Å": 7.31, "neighbours": 2, "spins": "parallel", "J_meV": 2.3}, {"pair": "V–V", "distance_Å": 7.51, "neighbours": 4, "spins": "parallel", "J_meV": 1.4}, {"pair": "V–V", "distance_Å": 9.82, "neighbours": 4, "spins": "opposed", "J_meV": -0.6}]}, "structure": {"cell": {"a": 12.345, "b": 3.654, "c": 6.561, "beta": 98.95}, "sites": [["V", "2a", 0, 0, 0], ["Sb", "2d", 0, 0.5, 0.5], ["Se", "4i", 0.1262, 0, 0.3465], ["Se", "4i", 0.3808, 0, 0.1223]], "relaxed_in": "r²SCAN+rVV10", "starting_structure": "a calculated one from the Alexandria database"}, "ground_state": {"method": "r²SCAN+rVV10", "program": "dft", "energy_above_hull_meV_per_atom": 14, "magnetic_order": "antiferromagnetic"}, "notes_on_the_results": {"notes": ["In this calculation it is an insulator, with a gap of 0.31 eV. That is judged on a k-mesh, between whose points so narrow a gap may close. The moment on Se1 (0.10 μB) counts as induced, and not as a spin. Induced moments are by Hirshfeld's partitioning.", "All of one atom's couplings add up to: V +62.6 meV. In such a sum each counts as positive where it favours this order. The model fades them out between 7 and 14 Å, and each sum is of the faded ones, though the chief couplings are given whole. In the model, parallel spins lie 52 meV per spin above this order, with the structure held.", "This order isn't quite stable in the model, but cooling it in UppASD finds nothing that is lower by a thousandth of its energy.", "In one direction its order has next to no stiffness, since its layers or chains are hardly coupled or since couplings cancel, and a lone layer or chain of such spins never quite orders. So the Monte Carlo's figure is only an estimate: the temperature at which the order spreads across the finite sample that was simulated, or across one of its layers. Whether and where the real crystal orders would depend on its anisotropy and on quantum fluctuations, which are left out.", "The magnons are from linear spin-wave theory without anisotropy. The long waves' speed in the slowest direction couldn't be settled.", "The response is on a k-mesh of 100 points, with a smearing of 0.05 eV.", "The remaining notes are on the crystal's structure and ground state.", "Calculated moments can open a gap as narrow as this crystal's in one that is really a metal, as r²SCAN's do in TaSe₂, though a real gap may also be wider."]}, "run_times": {"this_property": ["r²SCAN single point (12 atoms, 64 k-points, spin-polarised, light settings): 9 s on 16 vCPUs (AMD EPYC).", "r²SCAN single point with exchange couplings (12 atoms, 100 k-points, spin-polarised): 5.5 min on 16 vCPUs (Intel Xeon).", "UppASD, classical Heisenberg Monte Carlo temperature scan with the model's ground state and spin waves (2 spins and 78 couplings per cell, supercells of some thousands of spins): 1.8 min on 2 vCPUs (AMD EPYC).", "Together these used 94 vCPU-minutes."]}}